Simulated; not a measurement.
{"formula": "RuAs2", "space_group": "Pnnm", "property": "vacancy", "of": {"defect": "Ru vacancy", "charge": 0}, "method": {"name": "r²SCAN supercell, relaxed in a fixed cell", "program": "dft", "known_error": "In 25 pure metals the vacancy's energy was 0.3 eV from the measured one on average and up to 1.1 eV off, and five vacancies other than O's in compounds with a gap were 0.2 to 1.1 eV too low; no alloy or metallic compound was checked, and of magnetic compounds only two oxides, whose O vacancies were 0.3 and 0.9 eV too high."}, "notes": ["It is in a supercell of 72 atoms that repeats every 10.9 Å.", "In the compound the chemical potential of Ru is at most its element's, and wherever it is lower, the vacancy costs less by as much.", "Only the neutral defect was calculated, though in a crystal with a gap a charged one may cost less."], "structure": {"cell": {"a": 5.435, "b": 6.202, "c": 3.001}, "sites": [["Ru", "2a", 0, 0, 0], ["As", "4g", 0.1708, 0.3668, 0]], "relaxed_in": "r²SCAN", "starting_structure": "a measured one from the Crystallography Open Database"}, "values": {"formation_energy_with_its_atom_put_in_its_element_eV": 3.33, "the_same_with_no_atom_moved_eV": 3.69, "element_as": "hcp Ru (space group P6_3/mmc)", "change_of_net_moment_muB": 0.0}, "ground_state": {"method": "r²SCAN", "program": "dft", "energy_above_hull_meV_per_atom": 0, "magnetic_order": "none"}, "notes_on_the_results": {"notes": ["Relaxing moves the nearest atoms: 6 As by between 0.15 Å inwards and 0.09 Å outwards.", "The crystal's gap in r²SCAN is 0.57 eV, and the vacancy leaves no level deep in it, and no free electrons or holes.", "A learned potential (PET-OMat) gave DFT its first guess, and found no other low minimum by pushing the atoms around this vacancy. Eight further starting structures for DFT had a new bond or two between the vacancy's anions, or one anion moved into the empty site. Those gave no clearly lower form. Also relaxed: the same site from a starting structure with an anion in the empty site, 2.46 eV higher (its largest move is As's 2.58 Å, its shortest new contact is As–Ru at 2.50 Å and its highest filled level lies about 0.3 eV above the valence band).", "The remaining notes are on the crystal's structure and ground state.", "At its size, the gap in r²SCAN is typically 20 to 40% too narrow, by our tests, and can be under half the real one."]}, "run_times": {"this_property": ["The learned potential PET-OMat, relaxations of a supercell with a vacancy (71 atoms, 1 defect position): 39 s on 16 vCPUs (AMD EPYC).", "r²SCAN relaxation in a fixed cell, 10 runs (16 k-points): from 38 s (72 atoms, 4 steps) to 4.2 min (71 atoms, 14 steps) on 16 vCPUs (AMD EPYC), summing to 21 min.", "r²SCAN single point, 20 runs (71 atoms): from 34 s (16 k-points) to 2.7 min (16 k-points, spin-polarised) on 16 vCPUs (AMD EPYC), summing to 34 min.", "r²SCAN single point (6 atoms, 192 k-points): 8 s on 4 vCPUs (AMD EPYC).", "Together these used 15 vCPU-hours.", "Its runs, timed or not, include those on the perfect crystal, but not any shared ones behind its element's energy."]}}